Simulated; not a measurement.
{"formula": "C10H6Cl6CuN2", "space_group": "C2/c", "property": "effective masses", "method": {"name": "r²SCAN+rVV10 without spin–orbit coupling or phonons, as the bare bands' conductivity masses, averaged over each edge's carriers at 300 K", "program": "The DFT code and BoltzTraP2 26.3.1"}, "notes": ["A carrier's mass is the harmonic mean over directions.", "The distance to the next band is the least at one k-point, among the states within 0.1 eV of the edge.", "The masses are averaged over magnetic domains.", "The moments are held in their order, which a real crystal may have lost at 300 K. Another order, even of nearly the same energy, can halve or double a heavy mass.", "Values are capped at 50 mₑ. A heavier mass is only rough, and the interpolation's noise can make it far too light.", "The remaining notes are on the crystal's structure and ground state.", "r²SCAN binds monovalent Cu in halides too weakly against divalent Cu and the metal, by 0.3 to 0.5 eV for each Cu atom in our tests against measurement. So it makes the real CuCl, CuBr and CuI unstable, and halides with less Cu too stable.", "Without a U, the gap in r²SCAN+rVV10 of a compound with moments on an open d shell can be several times too narrow.", "r²SCAN+rVV10 can choose the wrong magnetic order, or give one to a crystal that really has none."], "caution": "Some of these results are doubtful; see the notes after them.", "structure": {"cell": {"a": 7.9, "b": 12.452, "c": 14.493, "beta": 92.27}, "sites": [["Cu", "4e", 0, 0.2015, 0.25], ["C", "8f", 0.0008, 0.2504, 0.5755], ["C", "8f", 0.0562, 0.3144, 0.0774], ["C", "8f", 0.0662, 0.3289, 0.9829], ["C", "8f", 0.0778, 0.162, 0.5367], ["C", "8f", 0.0855, 0.1536, 0.4418], ["N", "8f", 0.0173, 0.2289, 0.3856], ["H", "8f", 0.0067, 0.2588, 0.8505], ["H", "8f", 0.1269, 0.3993, 0.9555], ["H", "8f", 0.1465, 0.0868, 0.4088], ["Cl", "8f", 0.1389, 0.4096, 0.1522], ["Cl", "8f", 0.1621, 0.0619, 0.6068], ["Cl", "8f", 0.235, 0.3591, 0.7572]], "relaxed_in": "r²SCAN+rVV10", "starting_structure": "a measured one from the Crystallography Open Database"}, "values": {"electron_mass_mₑ": "over 50", "electron_masses_by_direction_mₑ": {"along b": 33, "at 18° from a": "over 50", "at 18° from the normal to the ab plane": "over 50"}, "electron_density_of_states_mass_mₑ": 13, "effective_density_of_conduction_states_at_300_K_per_cm3": 1.1e+21, "distance_to_the_next_conduction_band_of_its_spin_eV": 0.0, "hole_mass_mₑ": 10, "hole_masses_by_direction_mₑ": {"along a": 4.9, "along b": 15, "normal to the ab plane": "over 50"}, "hole_density_of_states_mass_mₑ": 7.5, "effective_density_of_valence_states_at_300_K_per_cm3": 5.2e+20, "distance_to_the_next_valence_band_of_its_spin_eV": 0.0}, "ground_state": {"method": "r²SCAN+rVV10", "program": "dft", "energy_above_hull_meV_per_atom": 234, "magnetic_order": "antiferromagnetic"}, "notes_on_the_results": {"notes": ["Electrons: 32.7 mₑ along b, 66 at 18° from a and 180 at 18° from the normal to the ab plane, with a harmonic mean of 58. Their density-of-states mass, with all bands and valleys, is 12.5 mₑ. At the edge's own wavevector, the next band of its spin lies 0.02 eV higher. Among the states within 0.1 eV of the edge, that vertical distance falls to zero.", "Holes: 4.90 mₑ along a, 15.2 along b and 60 normal to the ab plane, with a harmonic mean of 10.5. Their density-of-states mass, with all bands and valleys, is 7.50 mₑ. At the edge's own wavevector, the next band of its spin lies 0.03 eV lower. Among the states within 0.1 eV of the edge, that vertical distance falls to zero.", "The gap of these bands, 1.39 eV, is well under HSE06's, 3.21, but HSE06 can overstate the gaps of such compounds, so either may be the nearer.", "The magnetic cell is twice as large as the crystal's primitive cell. That folds the bands, so the next band can be the same one, brought from another wavevector.", "The remaining notes are on the crystal's structure and ground state.", "Its volume ends 5% smaller than in the measured structure from which it began. The calculation leaves out thermal and zero-point expansion."], "on_the_method": {"known_error": "We have no test on magnets or on crystals of molecules or on bands as narrow as its electrons' and holes', whose masses depend strongly on the functional, and whose real carriers often hop as small polarons."}}, "run_times": {"this_property": ["r²SCAN+rVV10 single point with band energies, 7 runs (100 atoms, 40 k-points, spin-polarised): from 60 s (bands at 1 k-point) to 6.5 min (bands at 160 k-points) on 16 vCPUs, summing to 27 min.", "BoltzTraP2, band interpolation and Boltzmann transport (100 atoms, 14 bands, 78 irreducible k-points): 3 s on 4 vCPUs (AMD EPYC).", "Together these used 7.1 vCPU-hours."]}}